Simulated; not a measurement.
{"formula": "Pb4ZnTiNb2O12", "space_group": "Pm", "property": "orbital make-up of the electronic states", "method": {"name": "r²SCAN, with Löwdin's projections of the states", "program": "our DFT code", "known_error": "In our tests on 61 crystals, our DFT code and VASP agreed within 0.05 eV on a centre and 1 point on a share nine times in ten, but another choice of orbitals often changes a share by 10 to 60% of itself, and typically moves a centre by 0.1 eV, or by 0.3 for an early metal's d and 0.7 for a metal's p."}, "notes": ["Our DFT code projects the states on free atoms' orbitals, made orthogonal by Löwdin's method, and our own script averages over energy, so counts and shares are approximate.", "A shell's centre is the mean energy of the middle 80% of its filled states, over all its element's atoms, and its marks are the means around their 10% and 90% points. Its count includes its share of the bonds, so a formally empty shell has one too.", "What a shell has below the lowest energy that is counted, as in the 2s bands of N, O and F, is left out, so its count can be short.", "In our tests against measurement (in arXiv:1505.05245 and arXiv:2007.11150), r²SCAN put the d states of Zn and Cd 1.6 to 3.2 eV too high.", "Energies are from the valence-band top, and states are counted down to −12 eV, or −17 for Pb 6s and Zn 3d. A shell may have gaps between its marks, so its centre is a mean and needn't be a level. Weight in a distant band can pull a mark far out, and the centre too.", "The shares of the highest filled and the lowest empty state are means over any states that are degenerate with them. Those within 0.3 eV can differ, since a flatter band nearby can outweigh that state.", "The rest of the states lies in shells that aren't named, such as most elements' outer s, or in no orbital, as between the atoms. Most metals' empty p shells aren't projected on, so their neighbours' counts and shares take in part of that weight.", "These states are calculated without spin–orbit coupling, which would split Pb 6p.", "The remaining notes are on the crystal's structure and ground state.", "The gap in r²SCAN is typically 20 to 30% too narrow, by our tests."], "structure": {"cell": {"a": 3.93, "b": 16.385, "c": 4.219, "beta": 90.14}, "sites": [["Pb", "2c", 0, 0.1012, 0], ["Pb", "2c", 0.0468, 0.3831, 1.0008], ["Zn", "1a", 0.5329, 0, 0.4623], ["Ti", "1b", 0.5502, 0.5, 0.4526], ["Nb", "2c", 0.545, 0.2536, 0.4588], ["O", "1a", 0.0411, 0, 0.3863], ["O", "1a", 0.5677, 0, 0.9289], ["O", "1b", 0.0528, 0.5, 0.3681], ["O", "1b", 0.5533, 0.5, 0.8701], ["O", "2c", 0.0516, 0.2661, 0.3851], ["O", "2c", 0.552, 0.2609, 0.8917], ["O", "2c", 0.5542, 0.3821, 0.3643], ["O", "2c", 0.5624, 0.1413, 0.3931]], "relaxed_in": "r²SCAN", "starting_structure": "a calculated one from the Alexandria database"}, "values": {"filled_shells": {"Pb 6s": {"electrons_per_atom": 1.8, "centre_eV": -6.41, "lower_mark_eV": -8.4, "upper_mark_eV": -1.7}, "Pb 6p": {"electrons_per_atom": 0.9, "centre_eV": -4.02, "lower_mark_eV": -6.1, "upper_mark_eV": -1.7}, "Zn 3d": {"electrons_per_atom": 9.9, "centre_eV": -5.25, "lower_mark_eV": -6.2, "upper_mark_eV": -3.1}, "Ti 3d": {"electrons_per_atom": 2.0, "centre_eV": -4.42, "lower_mark_eV": -6.3, "upper_mark_eV": -2.7}, "Nb 4d": {"electrons_per_atom": 2.6, "centre_eV": -5.14, "lower_mark_eV": -6.9, "upper_mark_eV": -3.3}, "O 2p": {"electrons_per_atom": 4.9, "centre_eV": -3.64, "lower_mark_eV": -6.1, "upper_mark_eV": -1.8}}, "shares_within_0.3_eV_of_the_valence_band_top_percent": {"O 2p": 75, "Zn 3d": 22, "Pb 6p": 1, "the rest": 2}, "shares_within_0.3_eV_of_the_conduction_band_bottom_percent": {"Ti 3d": 56, "Nb 4d": 28, "O 2p": 11, "Pb 6p": 2, "the rest": 2}, "shares_of_the_highest_filled_state_percent": {"O 2p": 76, "Zn 3d": 22, "the rest": 1}, "shares_of_the_lowest_empty_state_percent": {"Ti 3d": 43, "Nb 4d": 43, "O 2p": 12, "Pb 6p": 1, "the rest": 1}}, "ground_state": {"method": "r²SCAN", "program": "our DFT code", "energy_above_hull_meV_per_atom": 32, "magnetic_order": "none"}, "run_times": {"this_property": ["Our DFT code, r²SCAN single point with density of states (20 atoms, 126 k-points, 728-point k-mesh for the density of states): 3.8 min on 16 vCPUs (Intel Xeon)."]}}